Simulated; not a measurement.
{"formula": "MnF2", "space_group": "P4_2/mnm", "property": "Bader charges", "method": {"name": "r²SCAN+U (U = 1.7 eV on Mn), with Bader's analysis of the density", "program": "our DFT code", "known_error": "In our tests on over 100 crystals, our DFT code's and VASP's mean charges of an element differed by 0.01 e in the median, and by about 0.3 e at most, in perchlorates, where our DFT code's match a calculation with all the electrons."}, "notes": ["A Bader charge is not an oxidation state: in a salt it's usually smaller, and in an alloy it also counts how the atoms share the space.", "Our own script averages the atoms' charges, and gives any maximum of the density on a bond between two like atoms of a non-metal or metalloid to those atoms.", "The remaining notes are on the crystal's structure and ground state.", "In our tests on five chlorides and bromides, the gap in r²SCAN with a U was up to 1.5 eV too narrow. We have tested no fluoride, whose gap may be several eV too narrow.", "r²SCAN+U can choose the wrong magnetic order, or give one to a crystal that really has none."], "structure": {"cell": {"a": 4.887, "c": 3.319}, "sites": [["Mn", "2a", 0, 0, 0], ["F", "4f", 0.3051, 0.3051, 0]], "relaxed_in": "r²SCAN+U (U = 1.7 eV on Mn)", "starting_structure": "a measured one from the Crystallography Open Database"}, "values": {"mean_charges_e": {"Mn": 1.66, "F": -0.83}, "mean_basin_volumes_Å3": {"Mn": 10.2, "F": 14.7}}, "ground_state": {"method": "r²SCAN+U", "program": "our DFT code", "energy_above_hull_meV_per_atom": 0, "magnetic_order": "antiferromagnetic"}, "run_times": {"this_property": ["Our DFT code, r²SCAN+U single point with Bader charges (6 atoms, 448 k-points, spin-polarised): 21 s on 4 vCPUs (AMD EPYC)."]}}